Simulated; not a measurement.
{"formula": "K2Ca2NpO6", "space_group": "C2/m", "property": "Mössbauer parameters", "of": {"nucleus": "237Np"}, "method": {"name": "r²SCAN", "program": "dft", "known_error": "In our tests its isomer shifts missed 6 measured ones by 6 mm/s on average, of a range of 92."}, "notes": ["The parameters are for atoms at rest. They are calculated with harder PAW data than usual. Velocities are for the γ ray of 59.54 keV. They are calculated without the U, on the structure and in the magnetic order that r²SCAN+U gave. The coupling is eQVzz, for the ground level's tabulated quadrupole moment Q of +3886 mb (Stone, IAEA, INDC(NDS)-0833, 2021).", "The isomer shift is against NpAl₂, from the density at the nucleus by a straight line that is fitted to the measured shifts of 6 sites. So few sites, of which only one is in a metal, make the known error itself unsure. The one of Np(VI) was missed by 16 mm/s when it was left out of the fit. We haven't compared this nucleus's calculated couplings with measured ones.", "Spin–orbit coupling is left out, which can move the gradients at and beside Np. In our tests it moved some heavy elements' by next to nothing, and Bi's in Bi₂Se₃ by over half.", "The gradients are those of the magnetic state, whose order, uneven filling of the orbitals or slight distortion can give a site a gradient or an asymmetry that the structure's symmetry forbids.", "The line was fitted to shifts from −57 to +35 mm/s, so one outside that range may be further off.", "The remaining notes are on the crystal's structure and ground state.", "The ground state's moments on neptunium are the spins alone, without the orbital moments that spin–orbit coupling brings. The real moments on neptunium, and their order, may be quite different, or they may vanish.", "With spin–orbit coupling a gap in r²SCAN+U is usually too narrow, so it needn't be nearer the real one than the gap without.", "r²SCAN+U can choose the wrong magnetic order, or give one to a crystal that really has none."], "caution": "The crystal's structure or ground state is in some doubt; see the notes after the results.", "structure": {"cell": {"a": 5.996, "b": 10.153, "c": 6.561, "beta": 108.52}, "sites": [["K", "4g", 0, 0.1748, 0], ["Ca", "4h", 0, 0.3362, 0.5], ["Np", "2c", 0, 0, 0.5], ["O", "4i", 0.2282, 0, 0.3212], ["O", "8j", 0.2063, 0.1525, 0.6774]], "relaxed_in": "r²SCAN+U (U = 1 eV on Np)", "starting_structure": "a calculated one from the Alexandria database"}, "values": {"sites": {"Np": {"isomer_shift_mm_per_s": -61, "quadrupole_coupling_mm_per_s": null}}}, "ground_state": {"method": "r²SCAN+U", "program": "dft", "energy_above_hull_meV_per_atom": 22, "magnetic_order": "ferromagnetic", "kind_of_order_is_decided_in_this_method": false}, "notes_on_the_results": {"notes": ["At Np the calculation gives a quadrupole coupling eQVzz of +68.03 mm/s, from Vzz = +34.8 at 60° to its shortest bond (to O) and η = 0.38, with Vzz in 10²¹ V/m².", "No quadrupole coupling is given as a value, since the f shell may be partly filled, and this calculation can't be relied on for which of its orbitals are filled.", "No hyperfine field is given, since at Np it usually comes mostly from the 5f electrons' orbital moment, which needs spin–orbit coupling.", "The remaining notes are on the crystal's structure and ground state.", "The magnetic order is undecided, since the lowest states are too close to rank with confidence.", "The electrons with a U may settle in several states, and this is the lowest that a search found in this cell."]}, "run_times": {"this_property": ["r²SCAN single point (11 atoms, 48 k-points, spin-polarised): 31 s on 4 vCPUs (Intel Xeon).", "r²SCAN single point (11 atoms, 192 k-points, spin-polarised): 25 s on 16 vCPUs (Intel Xeon).", "r²SCAN single point with electric field gradients (11 atoms, 192 k-points, spin-polarised, 800 eV cutoff): 17 s on 16 vCPUs (AMD EPYC).", "Together these used 13 vCPU-minutes."]}}